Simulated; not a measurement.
{"formula": "BaAl(BO3)F2", "space_group": "P-62c", "property": "vacancy", "of": {"defect": "Ba vacancy", "charge": 0}, "method": {"name": "r²SCAN supercell, relaxed in a fixed cell", "program": "dft", "known_error": "In 25 pure metals the vacancy's energy was 0.3 eV from the measured one on average and up to 1.1 eV off, and five vacancies other than O's in compounds with a gap were 0.2 to 1.1 eV too low; no alloy or metallic compound was checked, and of magnetic compounds only two oxides, whose O vacancies were 0.3 and 0.9 eV too high."}, "notes": ["It is in a supercell of 112 atoms that repeats every 10.6 Å.", "In the compound the chemical potential of Ba is at most its element's, and wherever it is lower, the vacancy costs less by as much.", "Only the neutral defect was calculated, though in a crystal with a gap a charged one may cost less.", "The remaining notes are on the crystal's structure and ground state.", "The gap in r²SCAN is typically 20 to 30% too narrow, by our tests."], "caution": "Some of these results are doubtful; see the notes after them.", "values": {"formation_energy_with_its_atom_put_in_its_element_eV": 12.7, "the_same_with_no_atom_moved_eV": 13.55, "element_as": "bcc Ba (space group Im-3m)", "change_of_net_moment_muB": 2.0}, "structure": {"cell": {"a": 4.887, "c": 9.373}, "sites": [["Ba", "2a", 0, 0, 0], ["Al", "2c", "1/3", "2/3", 0.25], ["B", "2d", "2/3", "1/3", 0.25], ["O", "6h", 0.3829, 0.0555, 0.25], ["F", "4f", "1/3", "2/3", 0.0538]], "relaxed_in": "r²SCAN", "starting_structure": "a measured one from the Crystallography Open Database"}, "ground_state": {"method": "r²SCAN", "program": "dft", "energy_above_hull_meV_per_atom": 0, "magnetic_order": "none"}, "notes_on_the_results": {"notes": ["Relaxing moves the nearest atoms: 6 F by 0.15 Å outwards; 6 O by 0.13 Å outwards.", "The crystal's gap in r²SCAN is 7.20 eV, and the vacancy leaves 2.0 empty states about 0.1 eV above the valence band. Its filled levels lie up to about 0.1 eV above the valence band.", "Many real oxides, nitrides and halides trap a hole on one or two anions beside a cation's vacancy, and a functional without exact exchange tends to spread it. So such a vacancy's empty levels may lie much deeper in the gap, and nothing here shows that it is a shallow acceptor.", "A learned potential (PET-OMat) gave DFT its first guess, and found no other low minimum by pushing the atoms around this vacancy. Four further starting structures for DFT had a new bond between two of the vacancy's anions. Those gave no clearly lower form. Also relaxed: the same site from a starting structure with bonded anions, 0.89 eV higher (its largest move is O's 1.43 Å, its shortest new contact is O–O at 1.47 Å and its highest filled level lies about 0.9 eV above the valence band).", "The remaining notes are on the crystal's structure and ground state.", "The crystal's relaxation began in space group P-6 with 16 atoms in the primitive cell, and ended within 0.03 Å of the higher symmetry of space group P-62c."]}, "run_times": {"this_property": ["The learned potential PET-OMat, relaxations of a supercell with a vacancy (111 atoms, 1 defect position): 2.5 min on 16 vCPUs (AMD EPYC).", "r²SCAN relaxation in a fixed cell, 10 runs (8 k-points): from 48 s (112 atoms, 5 steps) to 2.3 min (111 atoms, spin-polarised, 6 steps) on 16 vCPUs (AMD EPYC), summing to 16 min.", "r²SCAN single point, 20 runs (111 atoms, spin-polarised): from 53 s to 1.8 min (both of those: 8 k-points) on 16 vCPUs, summing to 25 min.", "r²SCAN single point, 2 runs (16 atoms): 16 s (56 k-points) and 21 s (84 k-points) on 4 vCPUs (AMD EPYC).", "Together these used 12 vCPU-hours.", "Its runs, timed or not, include those on the perfect crystal, but not any shared ones behind its element's energy."]}}